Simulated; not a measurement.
{"formula": "MnNiSb", "space_group": "F-43m", "property": "phonon spectrum", "method": {"name": "harmonic phonons by finite displacements in r²SCAN", "program": "The DFT code for the forces and phonopy 4.13 for the interpolation, with our own scripts for the force constants and sums", "known_error": "In our tests on crystals that r²SCAN makes magnetic metals, the highest optical frequency at Γ, without any longitudinal shift, was typically 4% from the measured one and at worst 19% (12 crystals), but it gave a stable ferromagnet (hcp Co) a large imaginary mode in two programs."}, "notes": ["The force constants are from frozen waves at 6 distinct wavevectors, on a superlattice that is at least 11 Å across.", "The electrons are smeared by 0.15 eV, which weakens any anomaly that comes from the Fermi surface.", "The sums over the modes are given whether or not the crystal survives to each temperature, and leave out anharmonicity, thermal expansion, the electrons' part and the spins' part.", "The k-points can move a metal's low modes far: in our tests a denser mesh raised one by half in one metal, and made a large imaginary one real in another.", "An instability that the Fermi surface causes between the calculated wavevectors could be missed, as could a weak one to a uniform strain.", "The Debye temperature is that of a Debye spectrum with the same mean frequency, and can lie far from the usual one, which rests on the sound waves.", "The dispersion's lines are in the reciprocal axes of the conventional cell, and run from Γ up to the wave that doubles the primitive cell. A point with * is interpolated, which is least sure for the lowest branches, and can make a real mode imaginary.", "The values leave out spin–orbit coupling.", "The remaining notes are on the crystal's structure and ground state.", "r²SCAN can give a metal moments that are too large, or that the real one lacks, and can choose the wrong order.", "r²SCAN's large moments on Mn made several metals' volumes over 5% too large in our tests."], "caution": "The crystal's structure or ground state is in some doubt; see the notes after the results.", "values": {"has_imaginary_modes": false, "highest_frequency_cm-1": 239, "optical_frequencies_at_gamma_cm-1": [180, 180, 180, 231, 231, 231], "frequencies_at_zone_boundary_cm-1": {"L": [92, 92, 153, 162, 162, 193, 215, 232, 232], "X": [116, 116, 125, 153, 153, 210, 213, 237, 237]}, "dispersion_cm-1": {"(ζ, 0, 0)": {"ζ = 0": [0, 0, 0, 180, 180, 180, 231, 231, 231], "ζ = 1/4*": [39, 39, 67, 172, 179, 179, 232, 232, 233], "ζ = 1/2": [74, 74, 122, 157, 173, 173, 234, 234, 236], "ζ = 3/4*": [102, 102, 130, 162, 162, 179, 231, 236, 236], "ζ = 1": [116, 116, 125, 153, 153, 210, 213, 237, 237]}, "(ζ, ζ, 0)": {"ζ = 0": [0, 0, 0, 180, 180, 180, 231, 231, 231], "ζ = 1/4*": [52, 55, 93, 171, 173, 179, 231, 232, 234], "ζ = 1/2": [94, 100, 138, 158, 167, 183, 224, 232, 233], "ζ = 3/4*": [116, 121, 124, 150, 162, 206, 215, 233, 235], "ζ = 1": [116, 116, 125, 153, 153, 210, 213, 237, 237]}, "(ζ, ζ, ζ)": {"ζ = 0": [0, 0, 0, 180, 180, 180, 231, 231, 231], "ζ = 1/8*": [33, 33, 60, 178, 178, 178, 231, 231, 233], "ζ = 1/4*": [63, 63, 112, 172, 172, 174, 232, 232, 232], "ζ = 3/8*": [84, 84, 146, 165, 165, 179, 225, 232, 232], "ζ = 1/2": [92, 92, 153, 162, 162, 193, 215, 232, 232]}}, "density_of_states": {"bin_width_cm-1": 20, "percent_of_modes": [0, 0, 1, 3, 7, 12, 9, 8, 19, 6, 5, 30]}, "mean_frequency_cm-1": 169, "mean_frequency_by_element_cm-1": {"Mn": 171, "Ni": 196, "Sb": 141}, "debye_temperature_of_the_mean_frequency_K": 325, "widest_gap_cm-1": 0, "zero_point_energy_meV_per_atom": 31.5, "vibrational_free_energy_meV_per_atom": {"50 K": 31, "100 K": 28, "200 K": 10, "298 K": -18, "600 K": -148, "1000 K": -380}, "vibrational_entropy_J_per_K_mol_atoms": {"50 K": 2.4, "100 K": 9.9, "200 K": 23.1, "298 K": 32.2, "600 K": 49.1, "1000 K": 61.8}, "isochoric_heat_capacity_J_per_K_mol_atoms": {"50 K": 6.1, "100 K": 15.5, "200 K": 21.9, "298 K": 23.5, "600 K": 24.6, "1000 K": 24.8}, "isochoric_specific_heat_at_298_K_J_per_g_K": 0.299, "mean_on_site_force_constant_N_per_m": {"Mn": 100, "Ni": 143, "Sb": 161}, "rms_displacement_along_one_axis_at_298_K_Å": {"Mn": 0.081, "Ni": 0.075, "Sb": 0.07}, "rms_displacement_along_one_axis_at_0_K_Å": {"Mn": 0.044, "Ni": 0.041, "Sb": 0.034}}, "measured": ["Measured: Debye temperature 312 K (bulk, from wave vector dependent scattering, inelastic neutron scattering).", "Measured: Debye temperature 312 K (bulk value, inelastic neutron scattering)."], "structure": {"cell": {"a": 5.89}, "sites": [["Mn", "4a", 0, 0, 0], ["Ni", "4c", 0.25, 0.25, 0.25], ["Sb", "4b", 0.5, 0.5, 0.5]], "relaxed_in": "r²SCAN", "starting_structure": "a measured one from the Crystallography Open Database"}, "ground_state": {"method": "r²SCAN", "program": "dft", "energy_above_hull_meV_per_atom": 0, "magnetic_order": "ferromagnetic"}, "notes_on_the_results": {"notes": ["The zone's boundary is listed only where a wave doubles the cell. The softest mode there has 57% of its kinetic energy on Sb, 30% on Ni and 13% on Mn, and moves the atoms mostly across the wavevector.", "The spectrum has no gap wider than 6 cm⁻¹.", "The forces are those of its calculated ferromagnetic order at 0 K.", "The remaining notes are on the crystal's structure and ground state.", "Learned potentials relaxed some other structures of this formula and put them higher, and DFT didn't calculate them, so one may still be lower."]}, "run_times": {"this_property": ["r²SCAN single point (3 atoms, 3,456 k-points, spin-polarised): 29 s on 4 vCPUs (AMD EPYC).", "r²SCAN single point, 14 runs (spin-polarised): from 38 s (3 atoms, 3,456 k-points) to 3.5 min (12 atoms, 864 k-points) on 16 vCPUs (AMD EPYC), summing to 29 min.", "phonopy, phonon spectrum and thermal properties from given force constants (3 atoms): 2 s on 4 vCPUs (AMD EPYC).", "phonopy, phonon density of states from given force constants (3 atoms): 2 s on 4 vCPUs (AMD EPYC).", "phonopy, phonon dispersion from given force constants (3 atoms): 2 s on 4 vCPUs (AMD EPYC).", "Together these used 7.9 vCPU-hours."]}}